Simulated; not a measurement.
{"material": "amorphous In₇₈Sn₁₂W₁₀ oxide", "family": "amorphous oxide semiconductors", "design": {"base": "In", "second": "Sn", "second_percent": 12, "third": "W", "third_percent": 10, "fourth": null, "fourth_percent": 0}, "nominal_atomic_percent": {"In": 28.78, "O": 63.1, "Sn": 4.43, "W": 3.69}, "method": "The learned potential PET-MAD-S 1.6 cooled 6 melts of about 98 atoms (starting temperature 3000 to 3400 K) at 67 to 210 K/ps, with its pressure corrected to DFT's, to 45% of their starting temperature, and then to 300 K in a few ps. r²SCAN+rVV10 then relaxed each glass's atoms and volume at 0 K. Springs kept the hot anions from pairing. So fast a quench leaves more disorder than a real glass has, and the composition may really crystallise or unmix. VASP then calculated the cells in r²SCAN+rVV10 at one k-point, without spin. A cell counts as relaxed if no force is over 0.15 eV/Å. A learned potential proposes how the ions follow a strain or a field, and directions in which it slides are pinned. That can leave one cell's modulus a fifth too high. The moduli are Voigt's averages, an upper bound. Neighbours are counted within 1.32 times the cation's usual distance to its three nearest anions, and their means are over the cations. The mean bond length averages each kind of bond's median. The formation energy is from the elements' crystals and molecules, whose runs had their own cutoff and k-meshes, with no correction. The electrons' responses are plain r²SCAN's. ε∞ is from our DFT code, by perturbation theory on a 3×3×3 mesh, with the cells as VASP had relaxed them. The ions' part of κ is VASP's, with Born charges from a finite field at one k-point. The spectrum is VASP's, of independent electrons on a 3×3×3 mesh, with the empty bands raised by HSE06's shift. Tauc's line is fitted where α is 30,000 to 200,000 per cm, and no gap is given where it ends well below the cells' lowest transitions. The index is at 633 nm, from our DFT code's ε∞, with that spectrum's dispersion.", "check_against_measurements": {"summary": "Against measurements on dense films and bulk glasses of oxides and oxynitrides, this method's mean error, and its root-mean-square error in a change, were: density 1% low and 5% (45 cases); Young's modulus 18% low and 21% (29 cases); index 1% high and 3% (34 cases); dielectric constant κ 3% low and 37% (76 cases); Tauc gap 13% low and 23% (31 cases, and 1 with no value). Over amorphous materials of all sorts, they were 1% high and 2% for 50 bond lengths, and 1% high and 13% for 53 coordination numbers. No formation energy or thermal conductivity was compared. Those cases had ε∞ from VASP's finite field at one k-point, so the index and κ with our DFT code's ε∞ haven't been compared with measurements.", "properties": {"density": {"bar": "met", "least_change_taken_as_resolved": "12%"}, "Young's modulus": {"bar": "missed, with an error in a change of 21% (23% among films), against a bar of 11% and 64% for predicting no change", "least_change_taken_as_resolved": "26%"}, "refractive index": {"bar": "missed, with an error in a change of 4.1% among films, against a bar of 3.5% and 19% for predicting no change", "least_change_taken_as_resolved": "7%"}, "dielectric constant κ": {"bar": "missed, with an error in a change of 37% (45% among films), against a bar of 15% and 90% for predicting no change", "least_change_taken_as_resolved": "57%"}, "mean bond length": {"bar": "missed, with an error in a change of 2.7% among films, against a bar of 2% and 22% for predicting no change", "least_change_taken_as_resolved": "4%"}, "mean coordination number": {"bar": "missed, with an error in a change of 13% (15% among films), against a bar of 10% and 69% for predicting no change", "least_change_taken_as_resolved": "17%"}}}, "density_g_per_cm3": {"mean": 6.923, "standard_error": 0.085, "cells": 6}, "youngs_modulus_gpa": {"mean": 103.172, "standard_error": 5.565, "cells": 6}, "refractive_index": {"mean": 2.169, "standard_error": 0.013, "cells": 4}, "static_dielectric_constant": {"mean": 18.184, "standard_error": 1.202, "cells": 4}, "tauc_gap_ev": {"mean": 2.772, "standard_error": 0.08, "cells": 4}, "mean_coordination": {"mean": 5.693, "standard_error": 0.062, "cells": 6}, "mean_bond_length_angstrom": {"mean": 2.122, "standard_error": 0.006, "cells": 6}, "formation_energy_ev_per_atom": {"mean": -1.853, "standard_error": 0.005, "cells": 6}, "reuss_lower_bound_on_youngs_modulus_gpa": 96.398, "neighbours": {"In": {"O": {"number": 5.729, "median_distance_angstrom": 2.162}}, "O": {"In": {"number": 2.611, "median_distance_angstrom": 2.162}, "Sn": {"number": 0.402, "median_distance_angstrom": 2.057}, "W": {"number": 0.314, "median_distance_angstrom": 1.867}}, "Sn": {"O": {"number": 5.769, "median_distance_angstrom": 2.057}}, "W": {"O": {"number": 5.318, "median_distance_angstrom": 1.867}}}, "spectrum": {"note": "Near and below the gap it includes the defect states that so fast a quench leaves.", "photon_energy_ev": [1.8, 2.3, 2.8, 3.3, 3.8, 4.3, 4.8, 5.3, 5.8], "epsilon_2": [0.0, 0.003, 0.062, 0.295, 0.779, 1.332, 1.966, 2.599, 2.941]}, "notes_on_the_results": {"remarks": ["1 of the 6 melts showed Bragg peaks at first, and ended amorphous only when cooled again, faster.", "HSE06's highest filled and lowest empty levels at Γ, which may be a defect's, lie 2.67, 2.44, 2.29, 2.69 eV apart in the cells. It puts the six levels on each side of the gap 1.06 eV further apart, on average, than r²SCAN does.", "Tauc's line is fitted to the cells' mean r²SCAN spectrum of independent electrons, raised by that much, where α is 30,000 to 200,000 cm⁻¹. α first reaches 10,000 cm⁻¹ at 3.05 eV and 100,000 cm⁻¹ at 4.15 eV.", "The cells' own indices are 2.171, 2.197, 2.136, 2.171, and those cells' mean density is 6.995 g/cm³."]}, "run_times": ["r²SCAN response to a field in our DFT code, 4 runs (97 to 103 atoms): 34 to 41 s each on one H100."]}